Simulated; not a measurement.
{"formula": "FeS2", "space_group": "Pa-3", "property": "relaxed structure and ground state", "method": {"name": "PBE", "program": "VASP 6.6.1", "in_general": "The crystal is relaxed with density functional theory in VASP, a plane-wave PAW code, using PBE, a GGA functional, with spin. DFT starts from a learned potential's guess (PET-MAD or PET-OMat) where that lies near the starting structure, and from the starting structure too where the guess goes far. A few collinear magnetic orders are tried wherever a moment survives, and the relaxation keeps the starting symmetry unless such an order lowers it. All this is at 0 K, for perfectly ordered crystals, without zero-point energy, spin–orbit coupling, a Hubbard U or long-range dispersion forces. VASP gives the energies, forces and stresses, and our own optimiser moves the atoms and the cell, with the stress corrected for the finite cutoff."}, "structure": {"cell": {"a": 5.404}, "sites": [["Fe", "4a", 0, 0, 0], ["S", "8c", 0.3828, 0.3828, 0.3828]], "relaxed_in": "PBE", "starting_structure": "a measured one from the Crystallography Open Database", "before_relaxation": {"space_group": "Pa-3", "cell": {"a": 5.418}, "sites": [["Fe", "4a", 0, 0, 0], ["S", "8c", 0.3848, 0.3848, 0.3848]]}}, "values": {"volume_Å3_per_atom": 13.15, "density_g_per_cm3": 5.05, "formation_energy_eV_per_atom": -0.516, "band_gap_eV": 0.39, "least_direct_gap_eV": 0.45, "magnetic_order": "none"}, "measured": ["Measured at 295 K: a = 5.418 Å (Zuñiga-Puelles et al., Dalton Transactions, 2019; COD 7700358). The relaxed volume is 0.8% smaller. In the measured cell, the relaxed fractional coordinates put every atom within 0.02 Å of its measured place."], "notes_on_the_results": {"notes": ["Relaxed FeS₂: space group Pa-3, 12 atoms in the primitive cell, 13.15 Å³ per atom, 5.05 g/cm³", "Neighbours: Fe has 6 S at 2.25 Å [FeS₆ octahedron, angles 85 to 95°]. S has 1 S at 2.19 Å and 3 Fe at 2.25 Å. The shortest Fe–Fe distance is 3.82 Å.", "Formation energy: −0.516 eV per atom, from ferromagnetic bcc Fe (space group Im-3m) and orthorhombic S₈ (space group Fddd).", "Magnetism: no moments. No lower state came from starting with parallel or opposed spins.", "Band gap (PBE): 0.39 eV, indirect, from a point near k = (0.43, 0, 0) to Γ. The least direct gap is 0.45 eV, at Γ. Here k is in the reciprocal axes of the conventional cell."]}, "run_times": {"this_calculation": ["VASP, PBE single point, 6 runs (12 atoms): from 43 s (128 k-points) to 2.4 min (128 k-points, spin-polarised, light settings) on 16 vCPUs (AMD EPYC), summing to 7.8 min.", "VASP, PBE single point, 3 runs (24 atoms, spin-polarised, light settings): from 2.5 min (4×4×4 k-mesh) to 4.3 min (64 k-points) on 32 vCPUs, summing to 11 min.", "The learned potential PET-OMat, finite-difference Hessian to precondition DFT's relaxation (12 atoms): 9 s on 4 vCPUs (AMD EPYC).", "VASP, PBE relaxation (12 atoms, 54 k-points, 3 steps): 62 s on 16 vCPUs (AMD EPYC).", "VASP, PBE single point with band energies (12 atoms, 128 k-points, bands at 86 k-points): 96 s on 16 vCPUs (Intel Xeon).", "Together these used 8.6 vCPU-hours."]}}